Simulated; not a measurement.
{"material": "amorphous Sb₂₀Te₈₀", "nominal_atomic_percent": {"Sb": 20.0, "Te": 80.0}, "how_its_cells_were_made": "A learned potential (a NEP) cooled 6 melts of about 100 atoms (starting temperature 1200 K) at 0.7 to 2.1 K/ps, under 0.3 GPa, and another, PET-MAD, annealed them. VASP, in r²SCAN+rVV10 without spin, then relaxed each glass's atoms and volume at 0 K. The melts were cooled under a load, which was chosen to bring six trial glasses near their measured densities. So fast a quench leaves more disorder than a real glass has, and the composition may really crystallise or unmix.", "remarks": ["Some of these results are doubtful; see the notes after them."], "cell": "Number 4 of 5. One cell's values scatter about the glass's.", "atoms_in_the_cell": {"Sb": 20, "Te": 80}, "structure": {"method": "A learned potential's quench, last relaxed in r²SCAN+rVV10 by our DFT code.", "cubic_cell_side_angstrom": 15.312, "positions_angstrom": {"Sb": [[12.18, 9.48, 5.53], [9.87, 0.95, 0.47], [10.04, 10.77, 0.04], [8.42, 0.28, 11.89], [2.51, 5.68, 10.9], [10.44, 13.24, 6.19], [14.26, 1.19, 5.75], [10.8, 7.09, 13.49], [3.55, 12.48, 1.73], [12.21, 14.04, 13.44], [4.39, 7.29, 7.52], [5.52, 4.18, 14.43], [6.1, 0.66, 2.07], [13.78, 7.63, 11.12], [11.99, 0.3, 9.69], [0.53, 10.85, 2.47], [7.36, 10.54, 7.71], [0.92, 14.18, 9.19], [7.05, 11.48, 12.55], [5.13, 3.18, 9.72]], "Te": [[8.44, 9.81, 10.77], [13.58, 9.5, 1.26], [12.53, 5.29, 12.19], [14.9, 12.29, 4.86], [8.29, 5.48, 8.17], [0.69, 4.15, 14.35], [10.93, 3.69, 0.77], [2.84, 3.71, 1.05], [13.87, 11.55, 14.09], [15.09, 15.27, 13.13], [4.95, 6.96, 3.53], [2.78, 12.98, 7.32], [12.38, 15.04, 1.04], [3.84, 3.21, 12.42], [10.53, 5.8, 4.87], [10.86, 10.94, 7.76], [14.21, 3.5, 8.23], [7.57, 12.37, 5.47], [3.07, 10.27, 0.02], [13.49, 3.67, 2.43], [11.99, 13.01, 10.78], [6.96, 15.2, 6.36], [11.73, 12.13, 3.73], [10.99, 1.3, 12.56], [6.21, 13.05, 0.8], [7.49, 9.71, 14.86], [3.21, 7.01, 1.33], [5.03, 0.34, 9.59], [10.12, 7.23, 9.24], [9.41, 13.35, 14.2], [4.94, 14.88, 4.37], [5.1, 14.28, 13.79], [4.8, 6.96, 14.32], [8.75, 0.58, 3.06], [3.78, 11.03, 4.16], [4.11, 3.5, 5.51], [10.07, 1.84, 6.89], [14.21, 10.76, 9.2], [6.83, 12.75, 9.48], [11.79, 2.29, 4.62], [11.46, 3.64, 8.5], [14.16, 2.02, 0.14], [2.7, 0.9, 0.74], [8.87, 14.58, 8.7], [12.02, 6.92, 7.02], [8.34, 7.28, 11.91], [2.85, 15.12, 11.19], [13.18, 14.27, 7.31], [1.03, 8.39, 3.92], [14.93, 9.81, 6.65], [5.4, 3.49, 3.03], [1.98, 0.37, 7.06], [2.39, 3.7, 8.87], [15.01, 6.62, 15.29], [8.18, 2.93, 10.76], [10.54, 7.76, 1.36], [15.1, 5.34, 5.99], [8.58, 4.25, 2.23], [9.17, 11.52, 2.64], [2.09, 0.27, 3.36], [13.72, 7.55, 3.44], [6.88, 1.17, 14.15], [2.87, 11.97, 13.12], [7.05, 7.14, 6.35], [5.06, 6.78, 10.24], [1.34, 9.72, 10.2], [14.54, 1.34, 10.51], [1.21, 7.32, 8.8], [6.01, 9.49, 3.54], [6.5, 2.91, 6.81], [8.03, 6.66, 0.75], [0.52, 8.11, 13.07], [8.23, 4.3, 13.17], [4.61, 10.38, 11.65], [11.87, 9.41, 12.31], [0.2, 13.37, 0.1], [0.73, 3.48, 4.24], [14.62, 14.83, 3.36], [9.57, 8.3, 3.99], [4.49, 10.1, 7.53]]}}, "density": {"method": "The volume that VASP's r²SCAN+rVV10 gave after the learned potential's quench.", "known_error": "It was about 4% under the measured density in 32 chalcogenide glasses and films.", "g_per_cm3": 5.85}, "thermal_conductivity": {"method": "Calculated by the harmonic theory of Allen and Feldman, in r²SCAN+rVV10 without spin, by our plane-wave PAW DFT code. That relaxed the cell's atoms again at its volume, to 0.003 eV/Å, and found its force constants by perturbation theory, at 300 eV and Γ. They were interpolated to 4×4×4 wavevectors. The long-ranged forces of the Born charges are left out in this cell, where the filled and empty levels at that k-point, which may be a defect's, lie within 0.5 eV, and the levels there are smeared by 0.05 eV. A mode's diffusivity sums its couplings to the others by the heat flux, and we gave that sum's delta function a Gaussian's standard deviation of 0.26 meV, which is four spacings of the lower half of the modes. The modes have Bose–Einstein statistics, and the structure is frozen at every temperature. Anharmonicity, the long free paths of sound waves, any electrons' heat and a film's interfaces are left out.", "known_error": "It usually reads low, and it failed its check on changes. For about 35 chalcogenide glasses and films at room temperature, it gave a median of about 0.75 of the measured value, and 0.6 to 1.15 for eight in ten. Most bulk selenides read about 0.7, as did Ge₂Sb₂Te₅, the best-measured film, while one laboratory's films and two Te-rich glasses mostly read high. It followed the changes among bulk Ge–Ga–Se glasses, but among like tellurides it did worse than assuming none. Other temperatures are unchecked, and many such glasses soften or crystallise below 600 K.", "at_300_k_w_per_m_k": 0.152, "along_x_y_and_z_at_300_k_w_per_m_k": [0.148, 0.143, 0.165], "by_temperature_w_per_m_k": {"100 K": 0.143, "150 K": 0.148, "200 K": 0.15, "250 K": 0.151, "300 K": 0.152, "400 K": 0.152, "500 K": 0.153, "600 K": 0.153}}, "notes_on_the_results": {"remarks": ["3 of the 6 melts showed Bragg peaks at first, and ended amorphous only when cooled again, faster.", "1 of the 6 melts ended with crystallites or stacked layers, and is left out."]}, "run_times": ["r²SCAN+rVV10 relaxation, perturbation theory and Allen–Feldman sums in our DFT code (100 atoms): 3,446 s on 16 vCPUs (AMD EPYC)."]}